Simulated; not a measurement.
{"formula": "Ir2ZnIn2", "space_group": "C2/c", "property": "Bader charges", "method": {"name": "r²SCAN, with Bader's analysis of the density", "program": "our DFT code", "known_error": "In our tests on over 100 crystals, our DFT code's and VASP's mean charges of an element differed by 0.01 e in the median, and by about 0.3 e at most, in perchlorates, where our DFT code's match a calculation with all the electrons."}, "notes": ["A Bader charge is not an oxidation state: in a salt it's usually smaller, and in an alloy it also counts how the atoms share the space.", "Our own script averages the atoms' charges, and gives any maximum of the density on a bond between two like atoms of a non-metal or metalloid to those atoms.", "Electrons between the atoms, as in an electride, count as an atom's unless the density has a maximum there.", "The values leave out spin–orbit coupling."], "caution": "The crystal's structure or ground state is in some doubt; see the notes after the results.", "structure": {"cell": {"a": 9.862, "b": 5.17, "c": 7.384, "beta": 107.43}, "sites": [["Ir", "8f", 0.1312, 0.1554, 0.0118], ["Zn", "4e", 0, 0.1555, 0.25], ["In", "8f", 0.1466, 0.346, 0.65]], "relaxed_in": "r²SCAN", "starting_structure": "a calculated one from the Alexandria database"}, "values": {"mean_charges_e": {"Ir": -1.0, "Zn": 0.41, "In": 0.79}, "mean_basin_volumes_Å3": {"Ir": 21.4, "Zn": 12.8, "In": 17.1}}, "ground_state": {"method": "r²SCAN", "program": "our DFT code", "energy_above_hull_meV_per_atom": 104, "magnetic_order": "none"}, "notes_on_the_results": {"notes": ["The remaining notes are on the crystal's structure and ground state.", "The crystal lies 104 meV per atom above another structure of this formula, one from Alexandria in space group Immm."]}, "run_times": {"this_property": ["Our DFT code, r²SCAN single point with Bader charges (10 atoms, 480 k-points): 42 s on 16 vCPUs (Intel Xeon)."]}}